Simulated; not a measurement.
{"what": "Modifying a surface, as before an etch: added Cl, on Ir(111), with a quarter layer of O in fcc hollows (2×2)", "coverage": "12 Cl atoms in the cell, which is 11.8 per nm², or 3/4 for each (1×1) cell of the unreconstructed face", "series": "The coverage changes, through 4, 8, 12 and 16 in the cell.", "method": "Plane-wave PAW DFT in our DFT code, with a smooth cutoff centred on 570 eV, a shifted 3×3 mesh, a dipole correction, and Gaussian smearing of 0.2 eV, extrapolated to zero. Slabs and gases were relaxed in r²SCAN+rVV10. RPBE and rev-vdW-DF2 are single points on the r²SCAN+rVV10 structures and lattice, and of those only rev-vdW-DF2 has dispersion. The cell keeps the untreated lattice, so a modified layer can be strained. Energies have no zero-point, thermal or spin–orbit terms, and none is a barrier. Each slab's energy had a search for lower electronic states, spin-polarised ones included. Each gas is the lowest of a few shapes, in each functional's own lowest spin, which needn't be the measured ground state.", "starting_surface": "Ir₆₄O₄, over 101.8 Å². The slab was cut from the bulk crystal, with 4 atomic layers. The lowest 2 are held at the bulk's places.", "search": "Basin hopping with short anneals, on the learned potentials PET-MAD-XS and PET-MAD-S (1.6), which have no spin, tried 14,979 structures, with the added atoms on the surface, in its bonds and beneath it. From the lowest, 200 more were tried on another learned potential. The lowest structures with other added elements were also tried here, first on a learned potential. The surface's own atoms could move, but none was added or lost. A structure didn't count if a molecule had come off, if two like added atoms had bonded, if one lay among the held atoms, or if it stood over 6 Å above the starting top. DFT calculated 18 of them and relaxed 9, with PET-MAD-S choosing the optimiser's steps. DFT ranked them without spin, apart from the few that had a search for lower states, and then tried 16 of the others again with spin. The lowest in this cell needn't be the real surface's form, nor one that it can reach.", "known_errors": "This kind's check against measurements passed for structures, and missed for energies and levels. In r²SCAN+rVV10, 25 bond lengths of adatoms on metals, Si and Ge were off by a mean 1.3% (0.03 Å), and the commonest site was right in all 30 layers, though for I on Ni(100) the lowest structure was a rebuilt one, and not the measured overlayer. It overbound H, O, Cl and I on metals by a mean 12% of the bond to the free atom (0.41 eV in 14 cases, against a mark of 8%), and by 28% in the four with a halogen. On those 14, rev-vdW-DF2 erred by 12% and RPBE by 5%. They take the lowest calculated coverage, which can be below the measured one. In r²SCAN+rVV10, eight changes of a work function, ionisation energy or electron affinity were off by a mean 38% (0.51 eV, against a mark of 25%), and 11 of 12 measured signs were right. The largest error was 87% (2.6 eV), for O on diamond, where the search found a rebuilt layer that the real surface needn't have. Against nine measured enthalpies of reactions among main-group gases, the bare electronic energies were off by a mean 2% (0.16 eV) in r²SCAN+rVV10, 8% in RPBE, 5% in rev-vdW-DF2 and 2% in HSE06. Against four of tungsten's fluorides, which also lack spin–orbit coupling, r²SCAN+rVV10 overbound by a mean 7% (0.9 eV). Removal energies haven't been checked against measurements, and aren't etch rates. They can jump by several eV between coverages, with how well the hole heals. Of about 1,600 whose remaining atoms another calculation also reached, a fifth were over 10% lower with the rest in its lowest known form. RPBE's removal energies can be far below the others'. In one test each on Si, TiN and HfO₂, relaxing the slabs in RPBE at its own volume raised them by 1, 5 and 19% (up to 0.65 eV), which closed under a fifth of that difference. A second search, twice as hard and from another seed, ended over 0.05 eV a cell above or below the first in 3 of 78 plain overlayers, and in 33 of 76 rebuilt layers. Those 33 differed by a median 3% of the mean reaction energy (0.04 eV), and four by over 10%. On the same structures and one k-point, VASP differed from our DFT code by a mean 0.7% in both 173 reaction energies (0.01 eV) and 100 removal energies (0.03 eV). Lower structures can still have been missed. A rebuilt layer's shift of levels depends on the structure that its search ended in, which all the methods share. In 76 such layers a second search moved it by a mean 22% (0.24 eV) in r²SCAN+rVV10, and by up to 2 eV, with a change of sign. It moved 78 plain overlayers' shifts by a mean 4%, and seven of those by 0.05 to 0.5 eV.", "doubts": ["Some of these results are doubtful; see the notes after them."], "lowest_structure_in_r²SCAN+rVV10": "Back bonds broken in the cell: 25. Added atoms that lie beneath a neighbour: 2. The starting surface's adsorbed O counts among its own atoms, so an O's hop to another site also breaks back bonds. Atoms other than H, N, O, S and halogens that lie over 1.2 Å from the starting places that they best match: 2 Ir (up to 4.8 Å; 2 lifted by over 1.5 Å, and at most 3.2). New bonds among the surface's own atoms: 5 Ir–O.", "reaction_energies_eV (negative is downhill)": [{"reaction": "1/2 Cl₂(g) → Cl(surface)", "mean_from_the_starting_surface": {"r²SCAN+rVV10": -1.14, "RPBE": -0.51, "rev-vdW-DF2": -0.98}, "methods_on_its_sign": "they agree", "mean_from_8_to_12_in_the_cell": {"r²SCAN+rVV10": -0.6, "RPBE": -0.41, "rev-vdW-DF2": -0.59}}, {"reaction": "Cl(g) → Cl(surface)", "mean_from_the_starting_surface": {"r²SCAN+rVV10": -2.45, "RPBE": -1.81, "rev-vdW-DF2": -2.4}, "methods_on_its_sign": "they agree"}, {"reaction": "HCl(g) → Cl(surface) + 1/2 H₂(g)", "mean_from_the_starting_surface": {"r²SCAN+rVV10": -0.18, "RPBE": 0.39, "rev-vdW-DF2": -0.12}, "methods_on_its_sign": "they disagree, though the two with dispersion agree"}], "taking_off_an_atom": {"about": "The energy to take one atom of the surface into the gas, alone or with ligands from within 5 Å. PET-MAD-S ranked up to 12 unlike atoms that have enough within that reach, mostly with only their own and the nearest others, and DFT relaxed what the easiest of those left behind. That had no further search, so each value is an upper bound on its reaction's energy in this cell. A lone atom was taken from a modified site. Bonds and moves are net changes, since a like atom can drop into the hole. Only these products were tried.", "from_this_surface": [{"leaves_as": "IrCl₂(g)", "its_unpaired_electrons_in_r²SCAN+rVV10": 3, "energy_eV": {"r²SCAN+rVV10": 4.14, "RPBE": 2.66, "rev-vdW-DF2": 4.16}, "methods_on_the_sign": "they agree", "bonds_cut": {"Ir–O": 1, "Ir–Cl": 3}, "its_ligands": "It had 2 of its 2 ligands already.", "atoms_tried": 12, "largest_move_of_the_rest_Å": 0.39, "doubts": ["Some of these results are doubtful; see the notes after them."], "notes_on_the_results": {"doubts": ["It's magnetic in r²SCAN+rVV10 (1.7 μB over all atoms) but hardly or not at all in RPBE, so that may be r²SCAN's known excess of magnetism.", "In r²SCAN+rVV10 the program warned of: unconfirmed state.", "In RPBE the program warned of: unconfirmed state.", "In rev-vdW-DF2 the program warned of: unconfirmed state."]}}, {"leaves_as": "IrCl₃(g)", "its_unpaired_electrons_in_r²SCAN+rVV10": 2, "energy_eV": {"r²SCAN+rVV10": 3.97, "RPBE": 1.72, "rev-vdW-DF2": 3.73}, "methods_on_the_sign": "they agree", "bonds_cut": {"Ir–O": 1, "Ir–Cl": 3}, "its_ligands": "It had 3 of its 3 ligands already.", "atoms_tried": 12, "largest_move_of_the_rest_Å": 0.37, "doubts": ["Some of these results are doubtful; see the notes after them."], "notes_on_the_results": {"doubts": ["It's magnetic in r²SCAN+rVV10 (1.8 μB over all atoms) but hardly or not at all in RPBE, so that may be r²SCAN's known excess of magnetism."]}}], "from_the_starting_surface": [{"leaves_as": "Ir(g)", "its_unpaired_electrons_in_r²SCAN+rVV10": 3, "energy_eV": {"r²SCAN+rVV10": 8.62, "RPBE": 7.22, "rev-vdW-DF2": 8.6}, "methods_on_the_sign": "they agree", "bonds_cut": {"Ir–Ir": 9}, "atoms_tried": 2, "largest_move_of_the_rest_Å": 0.04}]}, "the_modified_layer": {"about": "All in r²SCAN+rVV10, as means over each group. For the surface's own atoms, two numbers are the values before and after the modification. Bonds are judged by distance. A back bond joins two of the starting surface's atoms, other than H and terminal groups, and counts as broken once it's 25% longer or another atom has gone into it. ICOHP (more negative for a stronger covalent bond, and not a bond energy) and the bond order ICOBI come from our DFT code's own, still provisional projection, and compare only between bonds of the same elements. Bader's charges are left out where their basins are in doubt. Löwdin's depend on the projection, and show only trends.", "added_atoms": [{"atoms": "6 Cl, bonded to 1 Ir", "height_over_those_Å": 1.93, "Bader_charge_e": -0.34, "Löwdin_charge_e": -0.26, "Cl–Ir": {"length_Å": 2.281, "ICOHP_eV": -3.65, "ICOBI": 0.56}}, {"atoms": "3 Cl, bonded to 2 Ir", "height_over_those_Å": 1.1, "Bader_charge_e": -0.32, "Löwdin_charge_e": -0.15, "Cl–Ir": {"length_Å": 2.386, "range_Å": [2.31, 2.47], "ICOHP_eV": -2.73, "ICOBI": 0.42}}, {"atoms": "1 Cl, bonded to 3 Ir, with at least one of those over 0.6 Å above it", "height_over_those_Å": 0.82, "Bader_charge_e": -0.29, "Löwdin_charge_e": -0.06, "Cl–Ir": {"length_Å": 2.416, "range_Å": [2.36, 2.49], "ICOHP_eV": -2.19, "ICOBI": 0.3}}, {"atoms": "1 Cl, bonded to 3 Ir", "height_over_those_Å": 1.95, "Bader_charge_e": -0.29, "Löwdin_charge_e": -0.15, "Cl–Ir": {"length_Å": 2.519, "range_Å": [2.45, 2.57], "ICOHP_eV": -1.62, "ICOBI": 0.24}}, {"atoms": "1 Cl, bonded to 2 Ir, with at least one of those over 0.6 Å above it", "height_over_those_Å": 0.88, "Bader_charge_e": -0.32, "Löwdin_charge_e": -0.19, "Cl–Ir": {"length_Å": 2.474, "range_Å": [2.39, 2.56], "ICOHP_eV": -2.3, "ICOBI": 0.39}}], "lowest_and_highest_added_atom_over_the_starting_top_Å": [0.62, 3.68], "mean_distance_to_the_nearest_like_added_atom_Å": {"Cl": 3.2}, "the_surface's_atoms": [{"atoms": "11 Ir, bonded to 1 Cl of the added atoms", "rise_Å": -0.04, "Bader_charge_e": [0.15, 0.27], "change_of_Löwdin_charge_e": 0.08, "back_bonds_an_atom": {"before": 9.7, "kept": 8.5, "broken": 1.3}, "kept_back_bonds": {"to": "Ir, O", "length_Å": [2.687, 2.665], "ICOHP_eV": [-1.5, -1.62], "ICOBI": [0.261, 0.279]}}, {"atoms": "1 lifted Ir, bonded to 4 Cl of the added atoms", "rise_Å": 2.47, "Bader_charge_e": [-0.06, 1.39], "change_of_Löwdin_charge_e": 0.97, "back_bonds_an_atom": {"before": 9.0, "kept": 0.0, "broken": 9.0, "new": {"O": 2.0}}}, {"atoms": "1 lifted Ir, bonded to 5 Cl of the added atoms", "rise_Å": 3.24, "Bader_charge_e": [0.23, 1.36], "change_of_Löwdin_charge_e": 0.73, "size_of_the_Hirshfeld_moment_μB": [0, 0.21], "back_bonds_an_atom": {"before": 10.0, "kept": 0.0, "broken": 10.0, "new": {"O": 1.0}}}], "broken_back_bonds_in_the_cell": 25, "the_cell's_net_and_summed_absolute_moments_μB": {"after": [0.47, 0.6]}}, "levels_eV": {"work_function_before_and_after": {"r²SCAN+rVV10": [5.76, 7.0], "RPBE": [5.43, 6.63], "rev-vdW-DF2": [5.85, 6.87]}, "its_change": {"r²SCAN+rVV10": 1.24, "RPBE": 1.2, "rev-vdW-DF2": 1.02}}, "other_structures": {"others_that_r²SCAN+rVV10_relaxed_to_within_0.01_to_0.2_eV_a_cell": 2, "some_with_other_sites_or_bonds (which needn't be the next lowest)": [{"r²SCAN+rVV10_energy_above_this_one_eV_a_cell": 0.09, "added_atoms": "5 Cl bonded to 2 Ir; 4 Cl bonded to 1 Ir; 1 Cl bonded to 2 Ir, with at least one of those over 0.6 Å above it; 1 Cl bonded to 3 Ir; 1 Cl bonded to 3 Ir, with at least one of those over 0.6 Å above it. Broken bonds of the surface's own: 25. New ones: 5."}, {"r²SCAN+rVV10_energy_above_this_one_eV_a_cell": 0.11, "added_atoms": "6 Cl bonded to 2 Ir; 4 Cl bonded to 1 Ir; 2 Cl bonded to 3 Ir. Broken bonds of the surface's own: 22. New ones: 4."}]}, "structure": {"about": "Relaxed in r²SCAN+rVV10, in Cartesian Å, and without its 32 deepest atoms.", "cell": [[10.844, 0.0, 0.0], [-5.422, 9.391, 0.0], [0.0, 0.0, 27.0]], "added": ["Cl 4.17 4.44 13.51", "Cl 7.27 3.43 13.31", "Cl 1.23 0.43 12.84", "Cl 6.62 6.52 12.54", "Cl 5.09 2.13 11.15", "Cl 1.42 3.34 10.95", "Cl -1.80 8.53 10.94", "Cl 4.40 8.41 10.88", "Cl 1.35 8.36 10.86", "Cl 8.57 1.90 10.84", "Cl -1.34 5.34 10.49", "Cl 4.13 5.27 10.45"], "others": ["Ir 5.75 4.31 11.88", "Ir -4.14 8.44 11.03", "O 6.92 4.24 10.40", "O 1.34 0.61 9.78", "O 6.75 7.07 9.64", "O 1.56 5.66 9.37", "Ir 1.41 3.83 8.68", "Ir 5.40 1.60 8.67", "Ir 8.18 1.57 8.62", "Ir 1.35 8.68 8.61", "Ir -1.31 8.61 8.59", "Ir 2.72 1.50 8.59", "Ir 0.01 1.50 8.58", "Ir 6.80 3.92 8.58", "Ir 4.03 8.54 8.56", "Ir 0.02 6.34 8.56", "Ir -1.31 3.87 8.54", "Ir -2.64 6.29 8.53", "Ir 5.34 6.26 8.50", "Ir 4.06 3.88 8.50", "Ir 5.42 0.02 6.45", "Ir 2.71 9.39 6.45", "Ir -1.33 2.33 6.44", "Ir -4.07 7.05 6.43", "Ir 4.04 2.34 6.43", "Ir 6.78 2.35 6.43", "Ir 1.36 7.05 6.42", "Ir 4.05 7.04 6.41", "Ir -5.41 9.38 6.41", "Ir -1.35 7.06 6.41", "Ir 2.70 0.00 6.41", "Ir 1.36 2.35 6.40", "Ir 2.70 4.70 6.40", "Ir 0.03 4.69 6.39", "Ir 5.43 4.68 6.39", "Ir -2.70 4.69 6.39"]}, "notes_on_the_results": {"doubts": ["It's magnetic in r²SCAN+rVV10 (0.6 μB over all atoms) but hardly or not at all in RPBE, so that may be r²SCAN's known excess of magnetism."]}, "run_times": ["r²SCAN+rVV10 relaxation of the starting surface in our DFT code, with other functionals' single points (68 atoms): 1,548 s on 16 vCPUs (AMD EPYC).", "r²SCAN+rVV10 relaxations of a gas in our DFT code, with other functionals' single points, 7 runs (1 to 4 atoms): 29 to 3,895 s each on 8 vCPUs (AMD EPYC).", "r²SCAN+rVV10 relaxations with the treatment undone, in our DFT code (68 atoms): 210 s on 32 vCPUs (AMD EPYC).", "r²SCAN+rVV10 relaxations of the surfaces that products leave behind, in our DFT code, with other functionals' single points, 2 runs (67 to 77 atoms): 1,244 to 7,528 s each on 32 vCPUs (AMD EPYC, AMD EPYC 9755).", "basin hopping on the learned potentials PET-MAD-XS and PET-MAD-S (1.6), 2 runs (80 atoms): 1,148 to 1,239 s each on 16 vCPUs (Intel Xeon).", "random changes to structures, with no calculation: 5 s on 4 vCPUs (Intel Xeon).", "relaxations with a learned potential, and not DFT, 2 runs (80 atoms): 2 to 27 s each on one shared H100.", "r²SCAN+rVV10 relaxations of a coverage's candidates in our DFT code, with other functionals' single points, 2 runs (80 atoms): 7,715 to 11,025 s each on 32 vCPUs (AMD EPYC, Intel Xeon).", "a look for atoms to remove, on the learned potential PET-MAD-S (1.6): 79 s on 32 vCPUs (AMD EPYC 9755)."]}